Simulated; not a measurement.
{"formula": "Mg3Pd2Ag3", "space_group": "P-62m", "property": "relaxed structure and formation energy", "method": {"name": "r²SCAN", "program": "dft", "known_error": "On alloys and other crystals with few anions or none in our tests, it missed measured formation enthalpies by 0.05 eV per atom and volumes by 1.5% on average. Its competing phases and elements may have used any of our builds. Put on one zero, their energies agreed within 0.13 meV per atom in nine of ten, but about one magnetic run in fifty ended in another state."}, "notes": ["A learned potential took the relaxation's first steps, and DFT finished it. No distortion of lower symmetry was looked for, except any that an order of spins or orbitals brings, so the crystal may be unstable against one.", "The hull is built from a list of measured and predicted phases of these elements, in the same method. Most of those were relaxed by a learned potential and then loosely by DFT, which in a few left the potential's cell as it was.", "In our tests the cohesive energies of 22 transition metals missed by 0.4 eV per atom on average, and a compound carries its elements' errors in proportion.", "The states at the Fermi level are averaged over about 0.1 eV.", "The formation energy is relative to hcp Mg, fcc Pd (ferromagnetic in r²SCAN, unlike the real metal; the moments lower that metal by about 10 meV per Pd atom) and fcc Ag.", "Our list of phases has no other structure of this formula, so none was compared."], "values": {"formation_energy_eV_per_atom": -0.355, "energy_above_hull_meV_per_atom": 69, "cohesive_energy_eV_per_atom": 3.1, "band_gap_eV": 0.0, "states_at_fermi_level_per_eV_per_atom": 0.32, "unenhanced_sommerfeld_coefficient_mJ_per_K2_per_mol_of_atoms": 0.75, "density_g_per_cm3": 7.37, "volume_Å3_per_atom": 17.15, "magnetic_order": "none", "dimensions_of_bonding": 3, "is_polar": false, "nearest_neighbours_Å": {"Mg–Pd": 2.67, "Ag–Ag": 2.88}, "neighbours": {"Mg": "4 Pd at 2.67 Å, 6 Ag (4 at 2.97 and 2 at 3.05 Å) and 2 Mg at 2.98 Å", "Pd": "6 Mg at 2.67 Å, 3 Ag at 2.89 Å and 2 Pd at 2.98 Å", "Ag": "4 Ag (2 at 2.88 and 2 at 2.98 Å), 2 Pd at 2.89 Å and 6 Mg (4 at 2.97 and 2 at 3.05 Å)"}, "lowest_mixture_of_other_formulas": [{"formula": "MgAg3", "space_group": "Cmcm", "share_of_atoms": 0.5, "formation_energy_eV_per_atom": -0.13, "structure_is_by_analogy": true}, {"formula": "MgPd", "space_group": "Pm-3m", "share_of_atoms": 0.5, "formation_energy_eV_per_atom": -0.717, "structure_is_from": "the Materials Project"}], "energy_above_that_mixture_meV_per_atom": 69}, "structure": {"cell": {"a": 7.287, "c": 2.984}, "sites": [["Mg", "3f", 0.406, 0, 0], ["Pd", "2d", "1/3", "2/3", 0.5], ["Ag", "3g", 0.7715, 0, 0.5]], "relaxed_in": "r²SCAN", "before_relaxation": {"source": "a calculated one from the Alexandria database", "space_group": "P-62m", "cell": {"a": 7.281, "c": 3.099}, "sites": [["Mg", "3f", 0.4061, 0, 0], ["Pd", "2d", "1/3", "2/3", 0.5], ["Ag", "3g", 0.7703, 0, 0.5]]}}, "notes_on_the_results": {"notes": ["No lower state came from starting with parallel or opposed spins."]}, "run_times": {"relaxation_and_ground_state": ["The learned potential PET-MAD, first guess at the structure, which DFT may not use (8 atoms): 17 s on 4 vCPUs (AMD EPYC).", "r²SCAN single point, 10 runs: from 8 s (8 atoms, 300 k-points, light settings) to 31 s (16 atoms, 150 k-points, spin-polarised, light settings) on 4 vCPUs (AMD EPYC), summing to 2.7 min.", "r²SCAN single point (16 atoms, 216 k-points, spin-polarised, light settings): 38 s on 16 vCPUs (Intel Xeon).", "r²SCAN relaxation (8 atoms, 300 k-points, 6 steps): 16 s on 4 vCPUs (AMD EPYC).", "r²SCAN single point with band energies (8 atoms, 468 k-points, bands at 156 k-points): 36 s on 4 vCPUs (AMD EPYC).", "Together these used 26 vCPU-minutes."]}}